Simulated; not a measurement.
{"formula": "CaSnGe", "space_group": "P3m1", "property": "Bader charges", "method": {"name": "r²SCAN, with Bader's analysis of the density", "program": "our DFT code", "known_error": "In our tests on over 100 crystals, our DFT code's and VASP's mean charges of an element differed by 0.01 e in the median, and by about 0.3 e at most, in perchlorates, where our DFT code's match a calculation with all the electrons."}, "notes": ["A Bader charge is not an oxidation state: in a salt it's usually smaller, and in an alloy it also counts how the atoms share the space.", "Our own script averages the atoms' charges, and gives any maximum of the density on a bond between two like atoms of a non-metal or metalloid to those atoms.", "Electrons between the atoms, as in an electride, count as an atom's unless the density has a maximum there.", "The values leave out spin–orbit coupling."], "values": {"mean_charges_e": {"Ca": 1.39, "Sn": -0.37, "Ge": -1.02}, "mean_basin_volumes_Å3": {"Ca": 15.5, "Sn": 34.2, "Ge": 30.6}}, "structure": {"cell": {"a": 4.228, "c": 5.194}, "sites": [["Ca", "1a", 0, 0, 0], ["Sn", "1b", "1/3", "2/3", 0.4352], ["Ge", "1c", "2/3", "1/3", 0.6665]], "relaxed_in": "r²SCAN", "starting_structure": "a calculated one from the Alexandria database"}, "ground_state": {"method": "r²SCAN", "program": "our DFT code", "energy_above_hull_meV_per_atom": 41, "magnetic_order": "none"}, "run_times": {"this_property": ["Our DFT code, r²SCAN single point with Bader charges (3 atoms, 3,159 k-points): 26 s on 4 vCPUs (AMD EPYC)."]}}